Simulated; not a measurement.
{"formula": "Mn3(AsO4)2", "space_group": "P2_1/c", "property": "surface energy and band edges", "of": {"face": "(0 1 0)", "terminations": ["O, with Mn at 0.22 Å and O at 1.03 Å beneath it as cut", "O, with O at 1.03 Å beneath it as cut"]}, "method": {"name": "r²SCAN+U (U = 1.7 eV on Mn) on a slab", "program": "dft"}, "notes": ["The cut isn't flat, but goes round some atoms.", "The cut breaks 14.1 Mn–O (2.13 to 2.38 Å) bonds per nm², for the two new faces together.", "The slab's two sides differ, so its energy and stress are their means, and any pair of numbers is in the order of the terminations.", "With a U, the d or f electrons at a face may have several states, and no other was sought.", "The slab is bare and stoichiometric. A learned potential (PET-OMat) chose its cut.", "The remaining notes are on the crystal's structure and ground state.", "In our tests on oxides of divalent Mn or Ni, the gap in r²SCAN with a U was mostly too narrow, by up to 1.8 eV.", "r²SCAN+U can choose the wrong magnetic order, or give one to a crystal that really has none."], "caution": "Some of these results are doubtful; see the notes after them.", "values": {"mean_surface_energy_J_per_m2": null, "ionisation_energy_eV": null, "electron_affinity_eV": null}, "structure": {"cell": {"a": 5.458, "b": 6.85, "c": 10.127, "beta": 115.96}, "sites": [["Mn", "2a", 0, 0, 0], ["Mn", "4e", 0.2745, 0.1477, 0.3773], ["As", "4e", 0.3476, 0.6582, 0.3052], ["O", "4e", 0.1174, 0.6997, 0.1302], ["O", "4e", 0.232, 0.0322, 0.8688], ["O", "4e", 0.3383, 0.1188, 0.1862], ["O", "4e", 0.3782, 0.6528, 0.9187]], "relaxed_in": "r²SCAN+U (U = 1.7 eV on Mn)", "starting_structure": "a measured one from the Crystallography Open Database", "slab": {"atoms": 78, "thickness_A": 20.6, "surface_cell": {"a": 5.46, "b": 9.16, "gamma": 96.4}}}, "ground_state": {"method": "r²SCAN+U", "program": "dft", "energy_above_hull_meV_per_atom": 0, "magnetic_order": "ferrimagnetic", "kind_of_order_is_decided_in_this_method": false}, "notes_on_the_results": {"notes": ["As cut, the slab has an electric field inside, from a polar cut or from charge that passes between its sides, and it wasn't relaxed. Another termination of this face needn't have one. Such a field tilts a slab's levels, and makes its energy depend on its thickness. So its figures are unreliable, and none is given as a value.", "The remaining notes are on the crystal's structure and ground state.", "The magnetic order is undecided, since the lowest states are too close to rank with confidence.", "The gap depends on the order: in r²SCAN+U and on the same k-points, another state, with opposed spins and no net moment, has a gap that is 0.21 eV wider."], "on_the_method": {"known_error": "None applies, since it gives no value."}}, "run_times": {"this_property": ["The learned potential PET-OMat, first guess at the structure, which DFT may not use (26 atoms): 11 s on 4 vCPUs (AMD EPYC).", "The learned potential PET-OMat, screening and relaxations of candidate slabs, 5 runs: from 9 s (at most 96 atoms) to 7.8 min (at most 96 atoms, 11 faces) on 16 vCPUs (AMD EPYC), summing to 22 min.", "r²SCAN+U relaxation in a fixed cell, 6 runs (spin-polarised, cell with vacuum): from 48 s (52 atoms, 6 k-points, 5 steps) to 4.5 min (78 atoms, 15 k-points, 8 steps) on 16 vCPUs (AMD EPYC), summing to 14 min.", "r²SCAN+U single point, 17 runs (spin-polarised): from 14 s (26 atoms, 48 k-points) to 12 min (78 atoms, 60 k-points, cell with vacuum) on 16 vCPUs (AMD EPYC), summing to 36 min.", "r²SCAN+U single point with band energies, 3 runs (spin-polarised, cell with vacuum): from 2.8 min (78 atoms, 8 k-points, bands at 22 k-points) to 8.2 min (182 atoms, 6 k-points, bands at 10 k-points) on 16 vCPUs (AMD EPYC), summing to 18 min.", "r²SCAN+U single point with band energies (26 atoms, 24 k-points, bands at 1 k-point, spin-polarised): 23 s on 4 vCPUs (AMD EPYC).", "HSE06 single point with band energies (26 atoms, 24 k-points, bands at 2 k-points, spin-polarised): 60 s on 16 vCPUs (AMD EPYC).", "HSE06 single point, 3 runs (spin-polarised, cell with vacuum): from 3.9 min (52 atoms, 6 k-points) to 9.2 min (130 atoms, 2 k-points) on 16 vCPUs (AMD EPYC), summing to 18 min.", "Together these used 29 vCPU-hours.", "These runs were for 4 cuts of its faces together."]}}